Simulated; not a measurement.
{"formula": "CsAlP2Se6S", "space_group": "C2", "property": "band gap", "method": {"name": "HSE06, without phonons or spin–orbit coupling, but for the values that name the coupling", "program": "dft", "known_error": "In our tests on 150 semiconductors to which it gave 1 to 4 eV, HSE06 missed the measured gap by 0.3 eV on average, and was up to about 1 eV too narrow in ionic ones."}, "notes": ["HSE06's band edges were sought on its k-mesh, at points where the ground state's bands lie at or near their edges, and where its own levels pointed to a narrower gap. So a place that symmetry doesn't fix is usually taken from those bands, and is only rough.", "Coordinates of k are in the reciprocal axes of the conventional cell."], "values": {"band_gap_eV": 2.51, "gap_type": "indirect, but nearly direct", "valence_top_at": "near k = (0.21, 0, −0.27)", "conduction_bottom_at": "Γ", "least_direct_gap_eV": 2.53, "least_direct_gap_at": "Γ", "band_gap_with_spin_orbit_eV": 2.5}, "structure": {"cell": {"a": 8.957, "b": 10.171, "c": 6.819, "beta": 98.35}, "sites": [["Cs", "2a", 0, 0, 0], ["Al", "2b", 0, 0.5657, 0.5], ["P", "4c", 0.1961, 0.2173, 0.5725], ["Se", "4c", 0.1409, 0.3927, 0.7307], ["Se", "4c", 0.1599, 0.5881, 0.2239], ["Se", "4c", 0.1847, 0.7367, 0.6838], ["S", "2b", 0, 0.0945, 0.5]], "relaxed_in": "r²SCAN+rVV10", "starting_structure": "a calculated one from the Open Quantum Materials Database"}, "ground_state": {"method": "r²SCAN+rVV10", "program": "dft", "energy_above_hull_meV_per_atom": 7, "band_gap_eV": 1.92, "magnetic_order": "none"}, "notes_on_the_results": {"notes": ["At their nearest, the two edges' k-points lie 0.28 Å⁻¹ apart.", "The gap with spin–orbit coupling is HSE06's, less the 0.01 eV that the coupling takes from the gap in r²SCAN on this structure."]}, "run_times": {"this_property": ["HSE06 single point with band energies (11 atoms, 45 k-points, bands at 6 k-points): 27 s on 16 vCPUs (Intel Xeon).", "r²SCAN single point, 2 runs (11 atoms): 16 s (36 k-points) and 50 s (147 k-points) on 4 vCPUs (Intel Xeon).", "r²SCAN single point with band energies (11 atoms, 36 k-points, bands at 73 k-points): 14 s on 16 vCPUs (Intel Xeon).", "r²SCAN single point with band energies, 2 runs (11 atoms, 36 k-points): 10 s (bands at 17 k-points) and 12 s (bands at 11 k-points) on 4 vCPUs (AMD EPYC).", "r²SCAN+SOC single point with band energies (11 atoms, 36 k-points, with a search for the band edges over many further k-points): 54 s on 16 vCPUs (Intel Xeon).", "Together these used 31 vCPU-minutes.", "Of these, the runs added for a study of the band edges with spin–orbit coupling (methods run: r²SCAN, r²SCAN+SOC) used 24 vCPU-minutes.", "A calculation may also rest on runs that weren't added for it."]}}